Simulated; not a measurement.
{"formula": "C12H10O4PbS2", "space_group": "C2/c", "property": "Bader charges", "method": {"name": "r²SCAN+rVV10, with Bader's analysis of the density", "program": "our DFT code", "known_error": "In our tests on over 100 crystals, our DFT code's and VASP's mean charges of an element differed by 0.01 e in the median, and by about 0.3 e at most, in perchlorates, where our DFT code's match a calculation with all the electrons."}, "notes": ["Sites are numbered by element in the order of the structure's list, and are given only where an element's atoms differ by 0.05 e or more.", "A Bader charge is not an oxidation state: in a salt it's usually smaller, and in an alloy it also counts how the atoms share the space.", "Our own script averages the atoms' charges, and gives any maximum of the density on a bond between two like atoms of a non-metal or metalloid to those atoms.", "The values leave out spin–orbit coupling."], "caution": "The crystal's structure or ground state is in some doubt; see the notes after the results.", "values": {"mean_charges_e": {"Pb": 1.24, "H": 0.09, "C": 0.26, "O": -1.22, "S": -0.17}, "charges_of_unlike_sites_e": {"H1": 0.07, "H2": 0.08, "H3": 0.06, "H4": 0.1, "H5": 0.13, "C1": -0.02, "C2": 0.85, "C3": 0.48, "C4": -0.26, "C5": 0.04, "C6": 0.47, "O1": -1.24, "O2": -1.19}, "mean_basin_volumes_Å3": {"Pb": 24.7, "H": 6.0, "C": 9.8, "O": 15.2, "S": 28.3}}, "structure": {"cell": {"a": 19.578, "b": 3.969, "c": 16.488, "beta": 90.18}, "sites": [["Pb", "4e", 0, 0.1614, 0.25], ["H", "8f", 0.0476, 0.4708, 0.0457], ["H", "8f", 0.0553, 0.0386, 0.0267], ["H", "8f", 0.12, 0.2564, 0.0827], ["H", "8f", 0.2383, 0.4446, 0.2783], ["H", "8f", 0.2305, 0.1907, 0.5784], ["C", "8f", 0.0845, 0.2712, 0.0317], ["C", "8f", 0.0974, 0.2537, 0.8784], ["C", "8f", 0.1216, 0.339, 0.9557], ["C", "8f", 0.1415, 0.3257, 0.8106], ["C", "8f", 0.2039, 0.4904, 0.8269], ["C", "8f", 0.2226, 0.4325, 0.4038], ["O", "8f", 0.0379, 0.1162, 0.8705], ["O", "8f", 0.1825, 0.5081, 0.4668], ["S", "8f", 0.1185, 0.2206, 0.7142]], "relaxed_in": "r²SCAN+rVV10", "starting_structure": "a measured one from the Crystallography Open Database"}, "ground_state": {"method": "r²SCAN+rVV10", "program": "our DFT code", "energy_above_hull_meV_per_atom": 269, "magnetic_order": "none"}, "notes_on_the_results": {"notes": ["The remaining notes are on the crystal's structure and ground state.", "In our tests on crystals of molecules, so narrow a gap in r²SCAN+rVV10 was typically 25 to 40% narrower than HSE06's, which may itself be too narrow."]}, "run_times": {"this_property": ["Our DFT code, r²SCAN+rVV10 single point with Bader charges (58 atoms, 80 k-points): 52 s on 16 vCPUs (Intel Xeon)."]}}